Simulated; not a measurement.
{"formula": "Ta2VO6", "space_group": "P4_2/mnm", "property": "Bader charges", "method": {"name": "r²SCAN+U (U = 1 eV on V), with Bader's analysis of the density", "program": "our DFT code", "known_error": "In our tests on over 100 crystals, our DFT code's and VASP's mean charges of an element differed by 0.01 e in the median, and by about 0.3 e at most, in perchlorates, where our DFT code's match a calculation with all the electrons."}, "notes": ["A Bader charge is not an oxidation state: in a salt it's usually smaller, and in an alloy it also counts how the atoms share the space.", "Our own script averages the atoms' charges, and gives any maximum of the density on a bond between two like atoms of a non-metal or metalloid to those atoms.", "The values leave out spin–orbit coupling.", "The remaining notes are on the crystal's structure and ground state.", "In our tests on oxides, the gap in r²SCAN with a U missed measured ones by 0.5 eV on average, and was about as often too wide as too narrow.", "r²SCAN+U can choose the wrong magnetic order, or give one to a crystal that really has none."], "caution": "The crystal's structure or ground state is in some doubt; see the notes after the results.", "structure": {"cell": {"a": 4.778, "c": 9.149}, "sites": [["Ta", "4e", 0, 0, 0.3306], ["V", "2a", 0, 0, 0], ["O", "4f", 0.313, 0.313, 0], ["O", "8j", 0.2951, 0.2951, 0.3233]], "relaxed_in": "r²SCAN+U (U = 1 eV on V)", "starting_structure": "a measured one from the Crystallography Open Database"}, "values": {"mean_charges_e": {"Ta": 3.03, "V": 1.65, "O": -1.28}, "mean_basin_volumes_Å3": {"Ta": 9.0, "V": 9.7, "O": 12.8}}, "ground_state": {"method": "r²SCAN+U", "program": "our DFT code", "energy_above_hull_meV_per_atom": 0, "magnetic_order": "antiferromagnetic"}, "notes_on_the_results": {"notes": ["The remaining notes are on the crystal's structure and ground state.", "Its volume ends 5% larger than in the measured structure from which it began, which is beyond the usual error.", "The lowest calculated mixture of competing phases rests on the fitted energy of V, with which that metal's compounds are usually off by 0.1 eV for each of its atoms, and seldom by over 0.3. Alloys and other metal-rich compounds of V are left out in r²SCAN+U, and one of them might lower the mixture."]}, "run_times": {"this_property": ["Our DFT code, r²SCAN+U single point with Bader charges (36 atoms, 96 k-points, spin-polarised): 73 s on 16 vCPUs (Intel Xeon)."]}}